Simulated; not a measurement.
{"series": "Hf on Si's site in different crystals", "what_changes": "the host, in order of its band gap", "about": "These values are gathered from the members' own records, and the series may have further members that aren't given here. A pair of members is compared in the methods that have both. The methods disagree on it if two put it in opposite orders, each by more than any stated margin, and it's otherwise too close to tell if one is within that margin. Signs are counted likewise. A percentage is null where the mean size is within the margin. Agreement between methods doesn't show that they're right.", "quantities": [{"quantity": "the donor level, at which it stops being positive, in eV below the conduction-band bottom", "methods_and_checks": ["Each member is one guest atom in a supercell at one k-point, corrected for the cell's size, and usually by a larger cell in r²SCAN, which in narrow gaps has four. With VASP its structures were searched for in PBEsol and relaxed in r²SCAN, with rVV10 where that is named. The hybrids HSE06 and DD-RSH-CAM, in our DFT code, start mainly from those and from each other's, and r²SCAN's levels are set against HSE06's band edges, so the three aren't independent. Spin–orbit coupling is left out. Where an element has several sites, members may be on different ones. A value that isn't settled is left out, and the members' own records have further doubts. On 104 measured levels r²SCAN was 14% of the gap off on average, which passed our mark. It missed on 3d metals on a site and in Ge. On 105 measured levels HSE06 was 13% of the gap off on average, which passed our mark. It missed on 3d metals on a site, on interstitials and in Ge. On 98 measured levels DD-RSH-CAM was 16% of the gap off on average, which passed our mark. It missed on 3d metals on a site, on interstitials, in Ge, on single acceptors, on interstitial hydrogen and on 3d metals. The tests of the method as it's run here weren't blind: the calculation, and our rules for which values count, were refined after results on those cases had been seen, though nothing was fitted to them. In earlier blind tests against measurement, all three passed our mark on hydrogen and missed it on single donors, and r²SCAN passed it on 3d metals and missed it on single acceptors. A level in the gap is never negative, so the tally of signs says nothing here."], "members": [{"member": "GeSi3 (P-4m2)", "note": "It is (+2/0) in DD-RSH-CAM. None was found in r²SCAN and HSE06.", "DD-RSH-CAM": 0.81}, {"member": "GeSi (F-43m)", "note": "None was found in r²SCAN and HSE06. It was also given starting structures that our other runs suggested, which other members may have lacked.", "DD-RSH-CAM": 0.96}, {"member": "Si (Fd-3m)", "note": "It is (+2/0) in r²SCAN. None was found in HSE06 and DD-RSH-CAM. It was also given starting structures that our other runs suggested, which other members may have lacked.", "r²SCAN": 1.13}, {"member": "SiC (F-43m)", "note": "None was found in each method."}, {"member": "SiC (P6_3mc)", "note": "None was found in each method."}, {"member": "Si2CN4 (Aea2)", "note": "None is counted, though there may be one, in r²SCAN. It isn't settled in HSE06 and DD-RSH-CAM. It was also given starting structures that our other runs suggested, which other members may have lacked."}, {"member": "Si3N4 (P6_3/m)", "note": "None is counted, though there may be one, in r²SCAN and HSE06. It isn't settled in DD-RSH-CAM."}, {"member": "Si3N4 (P31c)", "note": "None is counted, though there may be one, in r²SCAN and HSE06. It isn't settled in DD-RSH-CAM."}, {"member": "Si2ON2 (Cmc2_1)", "note": "It rests on a trapped carrier's orbital in r²SCAN. It isn't settled in HSE06.", "r²SCAN": 6.12, "DD-RSH-CAM": 7.22}, {"member": "SiO2 (P3_221)", "note": "It rests on a trapped carrier's orbital in r²SCAN. It isn't settled in HSE06. It was also given starting structures that our other runs suggested, which other members may have lacked.", "r²SCAN": 6.96, "DD-RSH-CAM": 8.98}], "agreement": {"margin": 0.05, "r²SCAN against DD-RSH-CAM": {"on_each_member's_sign": {"agree": 2, "disagree": 0}, "on_each_pair's_order": {"agree": 1, "disagree": 0}, "mean_difference": -1.56, "mean_absolute_difference_as_percent_of_the_mean_size": 19.3, "mean_absolute_difference_in_changes_between_members_as_percent_of_their_mean_size": 52.3}}}, {"quantity": "the acceptor level, at which it turns negative, in eV above the valence-band top", "methods_and_checks": ["Each member is one guest atom in a supercell at one k-point, corrected for the cell's size, and usually by a larger cell in r²SCAN, which in narrow gaps has four. With VASP its structures were searched for in PBEsol and relaxed in r²SCAN, with rVV10 where that is named. The hybrids HSE06 and DD-RSH-CAM, in our DFT code, start mainly from those and from each other's, and r²SCAN's levels are set against HSE06's band edges, so the three aren't independent. Spin–orbit coupling is left out. Where an element has several sites, members may be on different ones. A value that isn't settled is left out, and the members' own records have further doubts. On 104 measured levels r²SCAN was 14% of the gap off on average, which passed our mark. It missed on 3d metals on a site and in Ge. On 105 measured levels HSE06 was 13% of the gap off on average, which passed our mark. It missed on 3d metals on a site, on interstitials and in Ge. On 98 measured levels DD-RSH-CAM was 16% of the gap off on average, which passed our mark. It missed on 3d metals on a site, on interstitials, in Ge, on single acceptors, on interstitial hydrogen and on 3d metals. The tests of the method as it's run here weren't blind: the calculation, and our rules for which values count, were refined after results on those cases had been seen, though nothing was fitted to them. In earlier blind tests against measurement, all three passed our mark on hydrogen and missed it on single donors, and r²SCAN passed it on 3d metals and missed it on single acceptors. A level in the gap is never negative, so the tally of signs says nothing here."], "members": [{"member": "GeSi3 (P-4m2)", "note": "None was found in r²SCAN and HSE06. None is counted, though there may be one, in DD-RSH-CAM."}, {"member": "GeSi (F-43m)", "note": "None was found in each method. It was also given starting structures that our other runs suggested, which other members may have lacked."}, {"member": "Si (Fd-3m)", "note": "None was found in each method. It was also given starting structures that our other runs suggested, which other members may have lacked."}, {"member": "SiC (F-43m)", "note": "None was found in each method."}, {"member": "SiC (P6_3mc)", "note": "None was found in each method."}, {"member": "Si2CN4 (Aea2)", "note": "It is (0/−2) in r²SCAN and DD-RSH-CAM. It isn't settled in HSE06. It was also given starting structures that our other runs suggested, which other members may have lacked.", "r²SCAN": 4.72, "DD-RSH-CAM": 5.86}, {"member": "Si3N4 (P6_3/m)", "r²SCAN": 4.79, "HSE06": 4.73, "DD-RSH-CAM": 5.41}, {"member": "Si3N4 (P31c)", "r²SCAN": 5.31, "HSE06": 5.23, "DD-RSH-CAM": 5.94}, {"member": "Si2ON2 (Cmc2_1)", "note": "It is (0/−2) in r²SCAN and DD-RSH-CAM. It isn't settled in HSE06.", "r²SCAN": 5.47, "DD-RSH-CAM": 6.56}, {"member": "SiO2 (P3_221)", "note": "It is (0/−2) in r²SCAN and DD-RSH-CAM. It isn't settled in HSE06. It was also given starting structures that our other runs suggested, which other members may have lacked.", "r²SCAN": 7.15, "DD-RSH-CAM": 9.4}], "agreement": {"margin": 0.05, "all methods": {"on_each_member's_sign": {"agree": 5, "disagree": 0}, "on_each_pair's_order": {"agree": 9, "disagree": 1}}, "DD-RSH-CAM against r²SCAN": {"on_each_member's_sign": {"agree": 5, "disagree": 0}, "on_each_pair's_order": {"agree": 9, "disagree": 1}, "mean_difference": 1.15, "mean_absolute_difference_as_percent_of_the_mean_size": 20.9, "mean_absolute_difference_in_changes_between_members_as_percent_of_their_mean_size": 68.1}, "HSE06 against r²SCAN": {"on_each_member's_sign": {"agree": 2, "disagree": 0}, "on_each_pair's_order": {"agree": 1, "disagree": 0}, "mean_difference": -0.07, "mean_absolute_difference_as_percent_of_the_mean_size": 1.4, "mean_absolute_difference_in_changes_between_members_as_percent_of_their_mean_size": 3.8}}}, {"quantity": "formation energy from the elements at 0 K, with the Fermi level in mid-gap, in eV", "methods_and_checks": ["The guest comes from its element at 0 K, and any atom that it replaces returns to its own, so no compound limits their chemical potentials. The Fermi level is in the middle of HSE06's gap, and each method has its own lowest charge there. The elements have r²SCAN's structures and magnetic orders in each method, but for weak moments and moves worth under 0.05 eV, and any change that r²SCAN found in a larger supercell is added in each. Unless it's noted otherwise, the r²SCAN and rev-vdW-DF2 values are VASP's, shifted by our DFT code's difference from it on single points in r²SCAN. The HSE06 value comes from the same code and supercells as its levels, with no dispersion forces. The rev-vdW-DF2 value comes from single points in VASP on r²SCAN's structures and spins, at each charge within 0.5 eV of the lowest in r²SCAN. HSE06's and rev-vdW-DF2's formation energies haven't been checked against measurements."], "members": [{"member": "GeSi3 (P-4m2)", "note": "HSE06's value rests on elemental Hf, and a hybrid is poorly suited to a metal with partly filled d bands.", "r²SCAN": 2.14, "HSE06": 2.3, "rev-vdW-DF2": 2.34}, {"member": "GeSi (F-43m)", "note": "HSE06's value rests on elemental Hf, and a hybrid is poorly suited to a metal with partly filled d bands. It was also given starting structures that our other runs suggested, which other members may have lacked.", "r²SCAN": 1.92, "HSE06": 2.14, "rev-vdW-DF2": 2.16}, {"member": "Si (Fd-3m)", "note": "HSE06's value rests on elemental Hf, and a hybrid is poorly suited to a metal with partly filled d bands. It was also given starting structures that our other runs suggested, which other members may have lacked.", "r²SCAN": 2.47, "HSE06": 2.61, "rev-vdW-DF2": 2.59}, {"member": "SiC (F-43m)", "note": "HSE06's value rests on elemental Hf, and a hybrid is poorly suited to a metal with partly filled d bands.", "r²SCAN": 1.76, "HSE06": 1.95, "rev-vdW-DF2": 2.01}, {"member": "SiC (P6_3mc)", "note": "HSE06's value rests on elemental Hf, and a hybrid is poorly suited to a metal with partly filled d bands.", "r²SCAN": 1.54, "HSE06": 1.72, "rev-vdW-DF2": 1.83}, {"member": "Si2CN4 (Aea2)", "note": "It was also given starting structures that our other runs suggested, which other members may have lacked.", "r²SCAN": -0.22, "rev-vdW-DF2": -0.04}, {"member": "Si3N4 (P6_3/m)", "note": "HSE06's value rests on elemental Hf, and a hybrid is poorly suited to a metal with partly filled d bands.", "r²SCAN": 0.47, "HSE06": 0.57, "rev-vdW-DF2": 0.79}, {"member": "ZrSiO4 (I4_1/amd)", "note": "HSE06's value rests on elemental Hf, and a hybrid is poorly suited to a metal with partly filled d bands. The shift of VASP's values is 0.23 eV upwards.", "r²SCAN": 0.78, "HSE06": 0.78, "rev-vdW-DF2": 0.98}, {"member": "Si3N4 (P31c)", "note": "HSE06's value rests on elemental Hf, and a hybrid is poorly suited to a metal with partly filled d bands.", "r²SCAN": 0.25, "HSE06": 0.37, "rev-vdW-DF2": 0.55}, {"member": "Si2ON2 (Cmc2_1)", "r²SCAN": 0.25, "rev-vdW-DF2": 0.35}, {"member": "SiO2 (P3_221)", "note": "It was also given starting structures that our other runs suggested, which other members may have lacked.", "r²SCAN": -0.81, "rev-vdW-DF2": -0.86}], "agreement": {"margin": 0.1, "all methods": {"on_each_member's_sign": {"agree": 10, "disagree": 0, "too_close_to_tell": 1}, "on_each_pair's_order": {"agree": 54, "disagree": 0, "too_close_to_tell": 1}}, "rev-vdW-DF2 against r²SCAN": {"on_each_member's_sign": {"agree": 10, "disagree": 0, "too_close_to_tell": 1}, "on_each_pair's_order": {"agree": 54, "disagree": 0, "too_close_to_tell": 1}, "mean_difference": 0.195, "mean_absolute_difference_as_percent_of_the_mean_size": 17.8, "mean_absolute_difference_in_changes_between_members_as_percent_of_their_mean_size": 9.6}, "HSE06 against r²SCAN": {"on_each_member's_sign": {"agree": 8, "disagree": 0}, "on_each_pair's_order": {"agree": 28, "disagree": 0}, "mean_difference": 0.139, "mean_absolute_difference_as_percent_of_the_mean_size": 9.8, "mean_absolute_difference_in_changes_between_members_as_percent_of_their_mean_size": 8.0}}}]}